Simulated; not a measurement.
{"formula": "RuSb2", "space_group": "Pnnm", "property": "the gap in a hybrid made for molecules, with unscreened exchange at long range", "method": {"name": "a long-range corrected hybrid, starting from the crystal as relaxed in r²SCAN", "program": "dft", "settings": {"hybrid": "CAM-B3LYP"}, "run_in": "CAM-B3LYP", "as_run": ["The DFT code calculated the crystal as relaxed in r²SCAN, with no atom moved, in CAM-B3LYP, which has 19% exact exchange at short range and 65% at long range, with parameters fitted to molecules."], "in_general": "CAM-B3LYP (Yanai et al., 2004) and LC-ωPBE (Vydrov and Scuseria, 2006) lack a crystal's screening. Spin–orbit coupling and zero-point motion are left out. Allowing for those, in our tests CAM-B3LYP's gaps were 1 to 3 eV too wide in semiconductors and main-group oxides, and LC-ωPBE's 4 to 5, reaching 5 and 7 with partly filled d shells. CAM-B3LYP was within about 1 eV in alkali halides and alkaline-earth fluorides. The DFT code gives the levels and the moments. Our own scripts find the band edges, taking levels between the k-mesh's points from a like hybrid of shorter range."}, "notes": ["The DFT code calculated the crystal as relaxed in r²SCAN, with no atom moved, in CAM-B3LYP, which has 19% exact exchange at short range and 65% at long range, with parameters fitted to molecules."], "structure": {"cell": {"a": 5.979, "b": 6.714, "c": 3.214}, "sites": [["Ru", "2a", 0, 0, 0], ["Sb", "4g", 0.1825, 0.3588, 0]], "relaxed_in": "r²SCAN", "starting_structure": "a measured one from the Crystallography Open Database"}, "values": {"band_gap_by_CAM-B3LYP_in_eV": 2.93}, "notes_on_the_results": {"notes": ["Band gap (CAM-B3LYP): 2.93 eV, indirect, from the zone-boundary point k = (0.5, 0.5, 0.5) to a point near k = (0, 0, 0.28). The least direct gap is 3.30 eV, at a point near k = (0, 0.3, 0.27). r²SCAN's own gap is 0.15 eV, and its least direct gap is 0.60 eV. Here k is in the reciprocal axes of the conventional cell."]}, "run_times": {"this_calculation": ["CAM-B3LYP single point (6 atoms, 108 k-points): 21 s on 16 vCPUs (AMD EPYC).", "The DFT code, double-range-separated hybrid single point with band energies (6 atoms, 108 k-points, bands at 7 k-points): 47 s on 16 vCPUs (AMD EPYC).", "Together these used 18 vCPU-minutes."]}}